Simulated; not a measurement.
{"material": "amorphous Al₂O₃", "defect": "In in place of Al", "method": "These results are calculated by density functional theory, in the hybrid HSE06 unless a key names another functional. The film is modelled by 6 periodic cells, with no surface, which were chosen from 8 for a low energy and a wide gap. First the learned potential PET-MAD-S 1.6 quenched them from the melt at about 60 K/ps, with springs to keep hot anions from pairing. r²SCAN then aged each by keeping whichever of over 100 local disturbances lowered it, and r²SCAN+rVV10 relaxed it to zero stress. Plain r²SCAN then relaxed its atoms once more. Each site is a random Al atom of a cell. The film only relaxes about the defect, and isn't melted or annealed with it, so an impurity that was there during growth may be bonded otherwise. Our plane-wave PAW DFT code relaxed each charge at fixed volume and spin, first in r²SCAN (500 eV) from distorted starts and from the neighbouring charges' structures, and then in HSE06 (450 eV) from the best of those, at the k-point (¼, ¼, ¼), with Γ too for the band edges. Spin–orbit coupling and zero-point motion are left out. Charged cells have Kumagai and Oba's correction, and vertical levels that of Gake et al., both in our own code, with the film's dielectric constants from perturbation theory in r²SCAN, at Γ in one to three of its cells.", "known_error": "In our tests, mostly on vacancies, H and main-group guests in oxides and nitrides, a site's thermodynamic level in HSE06 moved by 0.05 eV in VASP at the same structures (root mean square), by 0.2 in a cell four times as large, and by 0.2 with 60% more starts, which moved a mean of six sites by 0.1. Most hardly moved, and a few by 1 eV or more. Those starts moved HSE06's vertical levels by 0.4 eV, and formation energies in both HSE06 and r²SCAN by 0.2, apart from two sites in Si₃N₄. Where we compared them, HSE06's gaps of such cells lay from about 1.5 eV under measured ones (SiO₂ and AlN) to about 1 over (Nb₂O₅), so whether a level near an edge is in a real film's gap isn't settled.", "check_against_measurements": "In HSE06, eleven vertical levels in amorphous oxides were 0.9 eV from measured absorption, photoemission and detrapping energies (root mean square), which misses our bar of 0.6, though an absorption also has the attraction that these leave out. The error in a change was 1.2 eV, against 2.1 for predicting none. HSE06's thermodynamic levels in two silicate glasses failed against redox potentials in melts: under 80% of pairs were in order, and changes were worse than predicting none. A melt compensates each charge and these cells don't, and the errors follow the defect's charge, by about 1 eV for each unit.", "definitions": "A level is the Fermi level at which two relaxed charges are equal in energy, whatever barrier lies between them. A vertical level keeps the atoms of its first charge, and has no attraction between electron and hole. Each method's edges are its own highest filled and lowest empty levels of the same cell with nothing added. They can be tail states, and they and the film's own traps can lie on the miscoordinated atoms that a fast quench leaves. U is the level at which a charge gains an electron less that at which it loses one. It is given only at sites where every carrier is on or beside the defect, and the spin on the In changes in both steps with no bond between anions made or broken, so its mean needn't be the difference of the mean levels. A carrier counts as spread if under about half of it lies in a sphere of 15 atoms' volume. So small a cell can't hold a shallow, hydrogen-like state. A state with no unpaired electron is spin-restricted. Each method has its own state of each charge, which is the lowest that it found, except that one with a spread carrier has to be 0.7 eV lower to count, and one with a carrier trapped elsewhere 0.5 eV. Charges that weren't tried can be lower, as the film itself can trap further carriers. A bond is any contact within 0.45 Å of the covalent radii's sum that no third atom bridges at over 80°. Formation energies have the Fermi level at the method's own valence edge, and exchange atoms with tetragonal In and fcc Al. They leave out what the glass itself gained, where undoing the defect shows a gain. If the In held all the change, its formal valence would be the charge plus 3. An atom's spin or share is that in its Voronoi cell.", "charges_tried": ["+1", "0", "−1", "−2"], "site": "6 of 6", "place_angstrom": [9.87, 2.8, 3.22], "bonds_of_the_Al_that_was_there_in_r2scan": "O at 1.82, O at 1.83, O at 1.87, O at 1.90, O at 1.90 Å", "the_host_cells_atoms_by_number_of_bonds_in_r2scan": {"Al": {"4": 23, "5": 18, "6": 3}, "O": {"2": 2, "3": 60, "4": 4}}, "structure_before_relaxing_made_from_the_r2scan_host": {"lattice_angstrom": [[10.379, -0.126, -0.168], [-0.122, 10.994, 0.298], [-0.164, 0.294, 10.325]], "positions_angstrom": {"Al1": [9.37, 5.5, 9.98], "Al2": [4.65, 4.14, 8.92], "Al3": [6.24, 9.67, 0.53], "Al4": [5.31, 1.0, 8.33], "Al5": [2.15, 4.43, 6.67], "Al6": [9.16, 10.41, 7.39], "Al7": [10.15, 7.38, 1.06], "Al8": [6.72, 7.25, 6.27], "Al9": [5.57, 5.66, 3.26], "Al10": [0.75, 8.6, 6.04], "Al11": [1.83, 10.7, 7.97], "Al12": [3.55, 9.36, 9.43], "Al13": [1.16, 7.33, 8.89], "Al14": [2.05, 1.73, 5.33], "Al15": [7.47, 1.43, 6.8], "Al16": [10.28, 11.08, 3.56], "Al17": [8.65, 8.2, 3.78], "Al18": [3.04, 5.98, 4.01], "Al19": [3.95, 3.55, 1.84], "Al20": [4.0, 6.62, 7.93], "Al21": [2.92, 0.42, 2.65], "Al22": [7.67, 2.97, 0.29], "Al23": [0.22, 1.63, 0.87], "Al24": [8.01, 4.48, 5.14], "Al25": [8.55, 0.62, 9.44], "Al26": [1.61, 8.7, 3.57], "Al27": [1.1, 4.72, 2.21], "Al28": [7.91, 8.29, 9.04], "Al29": [7.86, 5.78, 2.03], "Al30": [0.35, 6.05, 4.68], "Al31": [4.38, 8.55, 2.34], "Al32": [7.7, 0.39, 2.15], "Al33": [0.78, 10.07, 10.88], "Al34": [10.03, 5.36, 7.37], "Al35": [4.69, 3.72, 5.64], "Al36": [6.99, 10.04, 4.84], "Al37": [2.98, 2.4, 10.17], "Al38": [3.97, 9.02, 6.15], "Al39": [5.11, 0.81, 4.88], "Al40": [5.52, 6.89, 0.17], "Al41": [7.06, 4.31, 7.69], "Al42": [6.58, 2.65, 3.2], "Al43": [0.52, 2.28, 8.1], "O44": [4.55, 5.19, 4.71], "O45": [7.18, 8.22, 4.81], "O46": [6.41, 8.48, 9.95], "O47": [0.77, 9.97, 4.61], "O48": [6.97, 5.53, 6.29], "O49": [1.69, 1.3, 7.05], "O50": [0.57, 3.09, 1.83], "O51": [8.92, 2.34, 10.09], "O52": [8.6, 4.95, 8.4], "O53": [5.81, 9.51, 2.21], "O54": [10.44, 4.52, 3.46], "O55": [5.61, 1.06, 6.58], "O56": [8.2, 3.13, 3.87], "O57": [7.76, 3.13, 6.46], "O58": [5.17, 9.98, 5.28], "O59": [2.89, 7.78, 8.69], "O60": [2.81, 4.63, 2.67], "O61": [3.76, 3.77, 0.11], "O62": [8.71, 7.18, 10.12], "O63": [7.9, 10.87, 6.22], "O64": [0.64, 3.85, 7.33], "O65": [8.39, 4.48, 0.94], "O66": [7.63, 10.67, 0.83], "O67": [3.2, 5.08, 7.87], "O68": [5.5, 3.97, 2.48], "O69": [1.29, 2.3, 9.73], "O70": [0.74, 8.18, -0.24], "O71": [4.92, 7.58, 6.72], "O72": [1.93, 5.6, 5.42], "O73": [5.42, 2.56, 4.56], "O74": [4.33, 7.06, 3.25], "O75": [9.32, 1.2, 2.35], "O76": [6.41, 3.8, 9.38], "O77": [3.05, 9.62, 2.83], "O78": [6.94, 1.99, 1.59], "O79": [3.31, 0.85, 4.36], "O80": [7.06, 1.18, 8.53], "O81": [4.19, 8.06, 0.6], "O82": [9.46, 1.14, 7.66], "O83": [2.98, 3.16, 5.77], "O84": [8.5, 10.0, 3.59], "O85": [2.47, 8.45, 5.41], "O86": [6.21, 6.28, 1.62], "O87": [0.34, 5.85, 1.19], "O88": [2.14, 10.47, 9.74], "O89": [10.05, 7.63, 4.68], "O90": [1.61, 6.89, 3.4], "O91": [10.93, 8.78, 1.91], "O92": [3.58, 1.74, 1.61], "O93": [5.32, 3.91, 7.24], "O94": [10.02, 11.2, 10.48], "O95": [4.12, 2.17, 8.88], "O96": [3.39, 10.0, 7.56], "O97": [0.5, 5.73, 9.14], "O98": [4.87, 10.58, 9.69], "O99": [1.16, 11.48, 2.37], "O100": [6.63, 0.63, 3.67], "O101": [5.1, 6.08, 9.18], "O102": [7.79, 7.94, 7.4], "O103": [0.53, 7.24, 7.24], "O104": [0.4, 9.88, 7.29], "O105": [7.31, 5.49, 3.72], "O106": [0.53, 1.77, 4.43], "O107": [8.49, 9.93, 8.92], "O108": [8.81, 7.24, 2.33], "O109": [9.52, 5.26, 5.68], "In110": [9.87, 2.8, 3.22]}}, "gap_in_hse06_ev": 5.28, "gap_in_r2scan_ev": 4.16, "levels": [{"charges": "+1/0", "above_valence_edge_in_hse06_ev": 0.38, "below_conduction_edge_in_hse06_ev": 4.9, "above_valence_edge_in_r2scan_ev": -0.3, "notes_on_hse06": ["Here a carrier lies mainly on the film's atoms beyond the defect's first neighbours at charge +1, in a trap that the film has anyway or that the defect made."]}, {"charges": "0/−1", "above_valence_edge_in_hse06_ev": 4.92, "below_conduction_edge_in_hse06_ev": 0.36, "above_valence_edge_in_r2scan_ev": 3.99}, {"charges": "−1/−2", "above_valence_edge_in_hse06_ev": 3.8, "below_conduction_edge_in_hse06_ev": 1.48, "above_valence_edge_in_r2scan_ev": 2.95}, {"charges": "0/−2", "above_valence_edge_in_hse06_ev": 4.36, "below_conduction_edge_in_hse06_ev": 0.92, "above_valence_edge_in_r2scan_ev": 3.47}], "vertical_levels": [{"from_charge": "−1", "to_charge": "0", "above_valence_edge_in_hse06_ev": 2.91, "below_conduction_edge_in_hse06_ev": 2.36}, {"from_charge": "−1", "to_charge": "−2", "above_valence_edge_in_hse06_ev": 6.01, "below_conduction_edge_in_hse06_ev": -0.74, "notes_on_hse06": ["Here it lies within the conduction band."]}, {"from_charge": "−2", "to_charge": "−1", "above_valence_edge_in_hse06_ev": 2.03, "below_conduction_edge_in_hse06_ev": 3.24}], "u_by_charge_in_hse06_ev": {"−1": -1.12}, "states_in_hse06": [{"charge": "+1", "unpaired_electrons": 1, "carriers": "some trapped elsewhere in the film", "lowest_of_the_charges_tried_at_fermi_levels": "below 0.38 eV", "formation_energy_in_r2scan_ev": 4.45, "correction_included_in_hse06_ev": 0.42, "bonds_of_the_added_In": "O at 2.02, O at 2.05, O at 2.08, O at 2.11, O at 2.18 Å", "atoms_with_most_spin": [{"atom": "O97", "spin": 0.56, "from_the_added_atom_angstrom": 5.2, "bonds": "Al at 1.79, Al at 1.86, Al at 2.29 Å"}, {"atom": "O87", "spin": 0.37, "from_the_added_atom_angstrom": 4.0, "bonds": "Al at 1.74, Al at 1.81, Al at 1.94 Å"}], "other_minima": [{"uncorrected_energy_over_this_in_hse06_ev": 0.11, "unpaired_electrons": 1}, {"uncorrected_energy_over_this_in_hse06_ev": 0.38, "unpaired_electrons": 1}], "unpaired_electrons_tried_in_either_method": [1], "starts": {"HSE06": 3, "r²SCAN": 10}, "largest_force_ev_per_angstrom": 0.038, "relaxed_positions_of_atoms_that_moved_over_0.15_angstrom": {"Al34": [9.96, 5.32, 7.22], "O50": [0.73, 3.09, 1.71], "O54": [10.34, 4.79, 3.17], "O56": [7.94, 3.16, 3.95], "O75": [9.35, 1.05, 2.24], "O87": [0.42, 5.91, 1.04], "O97": [0.61, 5.73, 9.42], "O103": [0.5, 7.07, 7.32], "O106": [0.58, 1.53, 4.5], "O109": [9.52, 5.11, 5.54]}}, {"charge": "0", "unpaired_electrons": 0, "lowest_of_the_charges_tried_at_fermi_levels": "above 0.38 eV and below 4.36 eV", "formation_energy_in_r2scan_ev": 4.15, "bonds_of_the_added_In": "O at 2.02, O at 2.03, O at 2.08, O at 2.11, O at 2.17 Å", "unpaired_electrons_tried_in_either_method": [0], "starts": {"HSE06": 2, "r²SCAN": 9}, "largest_force_ev_per_angstrom": 0.006, "relaxed_positions_of_atoms_that_moved_over_0.15_angstrom": {"O50": [0.7, 3.14, 1.73], "O54": [10.36, 4.79, 3.3], "O56": [7.94, 3.18, 3.97], "O106": [0.56, 1.55, 4.55]}}, {"charge": "−1", "unpaired_electrons": 1, "carriers": "on or beside the defect", "formation_energy_in_r2scan_ev": 8.14, "correction_included_in_hse06_ev": 0.07, "bonds_of_the_added_In": "O at 2.14, O at 2.17, O at 2.18, O at 2.25, O at 2.44 Å", "atoms_with_most_spin": [{"atom": "In110", "spin": 0.5}, {"atom": "O106", "spin": 0.12, "from_the_added_atom_angstrom": 2.1, "bonds": "Al at 1.71, Al at 1.84, In at 2.14 Å"}], "unpaired_electrons_tried_in_either_method": [1], "starts": {"HSE06": 1, "r²SCAN": 16}, "largest_force_ev_per_angstrom": 0.033, "relaxed_positions_of_atoms_that_moved_over_0.15_angstrom": {"Al14": [2.37, 1.66, 5.36], "Al16": [10.12, 10.37, 2.97], "Al17": [8.53, 7.95, 3.82], "Al21": [2.65, 0.65, 2.86], "Al26": [1.72, 8.73, 3.68], "Al33": [0.87, 10.21, 10.97], "Al39": [5.25, 0.72, 4.89], "O50": [0.63, 3.04, 1.65], "O54": [10.37, 4.65, 3.36], "O56": [7.96, 3.26, 3.86], "O58": [5.3, 9.89, 5.37], "O62": [8.82, 7.25, 10.06], "O70": [0.9, 8.21, -0.07], "O75": [9.39, 0.87, 2.25], "O79": [3.53, 0.58, 4.53], "O84": [8.41, 9.73, 3.5], "O91": [10.7, 8.89, 1.99], "O94": [9.98, 11.15, 10.33], "O99": [1.23, 11.27, 1.99], "O106": [1.56, 1.74, 3.86], "In110": [9.99, 2.52, 3.66]}}, {"charge": "−2", "unpaired_electrons": 0, "carriers": "on or beside the defect", "lowest_of_the_charges_tried_at_fermi_levels": "above 4.36 eV", "formation_energy_in_r2scan_ev": 11.09, "correction_included_in_hse06_ev": 0.34, "bonds_of_the_added_In": "O at 2.25, O at 2.26 Å", "other_minima": [{"uncorrected_energy_over_this_in_hse06_ev": 0.28, "unpaired_electrons": 0}], "unpaired_electrons_tried_in_either_method": [0, 2], "starts": {"HSE06": 2, "r²SCAN": 43}, "largest_force_ev_per_angstrom": 0.01, "relaxed_positions_of_atoms_that_moved_over_0.15_angstrom": {"Al2": [4.58, 4.0, 8.98], "Al7": [10.27, 7.38, 1.18], "Al8": [6.58, 7.16, 6.48], "Al9": [5.65, 5.91, 3.27], "Al10": [0.61, 8.55, 6.04], "Al11": [1.87, 10.69, 7.79], "Al14": [2.4, 1.7, 5.16], "Al16": [9.78, 10.08, 3.14], "Al17": [8.28, 7.59, 3.88], "Al19": [3.92, 3.72, 1.83], "Al20": [3.96, 6.6, 8.07], "Al21": [2.82, 0.71, 2.7], "Al23": [0.37, 1.69, 0.5], "Al26": [1.7, 8.81, 3.7], "Al27": [1.06, 4.56, 2.12], "Al29": [8.59, 5.13, 2.58], "Al31": [4.33, 8.72, 2.36], "Al32": [7.49, 0.33, 2.12], "Al33": [0.96, 10.28, 10.91], "Al36": [7.0, 9.85, 4.88], "Al37": [2.86, 2.24, 10.37], "Al39": [5.31, 0.75, 4.86], "Al42": [6.44, 2.89, 3.09], "Al43": [0.58, 2.27, 7.8], "O45": [6.98, 8.05, 5.03], "O47": [0.56, 9.88, 4.59], "O48": [6.88, 5.44, 6.39], "O49": [1.73, 1.27, 6.77], "O50": [0.94, 3.04, 1.4], "O53": [5.67, 9.8, 2.17], "O54": [10.26, 4.69, 3.26], "O56": [7.95, 3.6, 3.65], "O62": [8.93, 7.29, 10.09], "O68": [5.48, 4.23, 2.43], "O69": [1.32, 2.28, 9.37], "O70": [0.99, 8.22, 0.04], "O71": [4.82, 7.53, 6.82], "O74": [4.25, 7.26, 3.36], "O75": [9.28, 0.66, 2.43], "O77": [2.97, 9.74, 2.88], "O79": [3.63, 0.69, 4.43], "O81": [4.23, 8.24, 0.59], "O84": [8.2, 9.4, 3.51], "O86": [6.17, 6.64, 1.8], "O88": [2.11, 10.47, 9.51], "O89": [9.85, 7.53, 4.8], "O90": [1.54, 7.07, 3.41], "O91": [10.74, 9.06, 2.0], "O92": [3.81, 1.95, 1.84], "O93": [5.31, 3.77, 7.31], "O95": [4.13, 2.11, 9.05], "O99": [1.89, 11.53, 1.36], "O100": [6.75, 0.5, 3.76], "O101": [5.05, 6.1, 9.33], "O102": [7.71, 7.76, 7.56], "O105": [7.43, 5.87, 3.9], "O106": [1.54, 1.58, 3.66], "O108": [9.03, 6.92, 2.41], "In110": [9.85, 2.0, 4.16]}}]}